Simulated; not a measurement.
{"step": "MoH2Cp2* → MoHCp2* + H*", "covered_by": "O*, 12 in the cell, or 6.8 a nm²", "abbreviations": {"Cp": "cyclopentadienyl, C5H5"}, "face": "Mo(110)", "about": "Part of a network of reactions for the thermal atomic layer deposition of Mo on itself. The slab was cut from the crystal at rev-vdW-DF2's lattice (a = 3.149 Å), and is 6.7 Å thick, with its lowest 50% of atoms held. In rev-vdW-DF2's tests of this slab with Cl, CO and an adatom, a finer k-mesh than the energies' moved an energy of adsorption by up to 0.03 eV (1.5%), a wider cell (where the site was the same) by 0.02 eV (0.8%), and more held layers by 0.02 eV (0.9%), where the percentages are of those energies' mean size. ", "method": "Plane-wave PAW DFT in our DFT code. rev-vdW-DF2 made the structures and vibrations, from starts that learned potentials proposed, and r²SCAN+rVV10, optB88-vdW and RPBE are single points on those structures. optB88-vdW is close kin to rev-vdW-DF2, so their agreement shows little. RPBE has no dispersion, so it binds large fragments too weakly, to the slab and to each other. A star marks what is adsorbed. Energies are electronic, with no zero-point energy unless they say so. PET-MAD ran with D3 dispersion. The slab is Mo100, with its lowest 50 atoms held, in a cell of 1.75 nm² by 25 Å, with a dipole correction. Its k-mesh is 2×2 shifted for structures and 3×3 for energies, which are extrapolated from a Gaussian smearing of 0.2 eV. Each energy had a search for lower electronic states. rev-vdW-DF2's also tested for a magnet, and the other methods have spin only where it found one. In a bond or a structure the slab's atoms are marked (s) and the layer's (l), and z is from the slab's highest atom under the layer alone. Atoms count as bonded within 1.22 times the sum of their covalent radii plus 0.1 Å, and hollows of different stacking aren't told apart. Wavenumbers are with the slab held still, so by the reduced mass the stretch of a bond to one of its atoms is too low, by up to about half where that atom is much the lighter. The layer is held still too, so the stretch of a heavy atom's bond to one of its light atoms can be several times too low. The layer's copies are spectators, and whatever the equation names is added to them. Every structure has that same count, which stay whole on the slab but are arranged anew, and its energy is taken against the layer alone, as its own search arranged it, which needn't be the lowest way. What is added can squeeze the spectators into the rest of a small cell, which can cost more than on a wide face at this coverage. Only a metal atom that is added, bare or in a complex, may bond to spectators, and not if one of its ligands is their like. Any other bond to one counts as another species, and so as another step. Whether such a layer would form, or last at a process's temperature, isn't tested here. Each reactant and product is at its lowest found, in a cell of its own with the whole layer. But MoH2Cp2* was sought by landing the free molecule, so a lower form may lie behind a barrier. A path may pass through such a form, and the values still count from the given one.", "the_layer_alone_in_rev-vdW-DF2": {"copies_by_their_bonds": {"O to 3 Mo": 12}}, "search": "The learned potential PET-MAD began 18 scans and 40 guesses with the bonds half made, tried tops in 64 further arrangements of the spectators, and refined the lowest. A further search put DFT's top on the clean face among the spectators. DFT tried only the lowest few paths, and a lower one may exist. Moves between sites, of the spectators too, are taken to be faster than the step.", "known_errors": ["Against 15 barriers of small molecules on Ru, Rh, Ir and NiAl, derived from measurements (three are those of functionals that match molecular beams, one of them RPBE), the mean absolute error was 0.41 eV (46% of the mean size) in rev-vdW-DF2, 0.50 (55%) in r²SCAN+rVV10, 0.35 (39%) in optB88-vdW and 0.16 (18%) in RPBE. On average rev-vdW-DF2 put the 7 from the gas 0.56 eV (77%) too low, the 5 splittings on the surface 0.29 eV (31%) too low and the 3 recombinations 0.28 eV (22%) too high. In rev-vdW-DF2, 29 differences between them of over 0.2 eV (0.87 on average) were 58% off, and 86% had the right sign. So rev-vdW-DF2 missed our pass mark (0.2 eV and 25%, with differences under 50% off and 85% right in sign). RPBE met it. Trends between faces are barely tested. No measured case had a halogen, a precursor or a large ligand, or was on Mo or a silicide.", "In all 26 whole reactions that were checked against tabulated enthalpies (of metal halides, carbonyls and RuO₄), all four methods put the way from the gaseous precursor to the film too far uphill, by a mean 1.6 to 1.9 eV a molecule (47% to 57% of the mean size). Their spread doesn't show this error, and how it's shared among the steps is unknown.", "That check is of clean faces. Among spectators only two values were checked, water's binding among O on Ru and CO's barrier to burning among O on Rh (with 0.44 of a layer, against the measured 0.5), and the mean absolute error was 0.18 eV (20% of the mean size) in rev-vdW-DF2, 0.33 (37%) in r²SCAN+rVV10, 0.18 (21%) in optB88-vdW and 0.27 (30%) in RPBE. These are too few for a pass.", "A lower arrangement may exist. A fragment that is no step's reactant has seldom had such a start.", "Of 161 random states and tops on covered faces, a search twice as long from another seed found one lower by over 0.1 eV for 29 (18%), by 1.12 eV at most, and only a higher one for 25. It found one for 1 of the 2 that had none.", "In 14 random cases with no spin in the narrower cells, VASP's r²SCAN+rVV10 gave the saddles' heights over their two ends within 0.008 eV of this program's on average (1.0% of their mean size), and 0.04 eV at worst."], "outcome": "The top is a saddle that was converged on DFT's forces, with a negative curvature along its mode. DFT relaxations from its two sides gave the structures before and after it. Those could stop at 0.05 eV/Å, so either may be a shelf and no true minimum.", "top_above_the_reactants_eV": {"covered": {"rev-vdW-DF2": 0.13, "r²SCAN+rVV10": 0.13, "optB88-vdW": 0.14, "RPBE": 0.17, "range": "0.04 eV, 28% of their mean size (0.01 eV without RPBE)"}, "clean": {"rev-vdW-DF2": 0.12, "r²SCAN+rVV10": 0.15, "optB88-vdW": 0.13, "RPBE": 0.16}}, "top_above_the_free_molecule_eV": {"covered": {"rev-vdW-DF2": -3.83, "r²SCAN+rVV10": -4.25, "optB88-vdW": -3.6, "RPBE": -1.3, "range": "2.95 eV, 91% of their mean size (0.65 eV without RPBE)", "signs": "agree"}, "clean": {"rev-vdW-DF2": -4.5, "r²SCAN+rVV10": -4.88, "optB88-vdW": -4.28, "RPBE": -2.19}}, "rise_of_the_top_from_the_clean_face_eV": {"rev-vdW-DF2": 0.67, "r²SCAN+rVV10": 0.62, "optB88-vdW": 0.69, "RPBE": 0.89, "range": "0.27 eV, 38% of their mean size (0.07 eV without RPBE)", "signs": "agree"}, "entrance": "PET-MAD pressed the molecule through the layer onto the slab and lifted it off in several ways, and DFT relaxed only the highest point of the lowest one or two, with the height of its centre held and springs that keep its bonds from stretching far, which can raise it. A point whose layer then moved by over 0.8 Å is passed over, so the easiest way in may be lower. It lay 3.0 Å from the slab, and at -0.66 eV against the free molecule in rev-vdW-DF2. So no clear barrier over the gas was seen, but the potential may hide one further in.", "rates": {"about": "By transition-state theory, at kT/h over the highest in free energy of the top and the two sides, with no tunnelling, diffusion or count of equivalent paths. Where two fragments meet, a constant is per site, and is to be multiplied by both coverages. The adsorbate's atoms vibrate harmonically on a rigid slab, with imaginary modes and those under 50 cm⁻¹ raised to that, which understates the entropy of what is loosely bound. They leave out the layer's own vibrations and the entropy of its arrangements. The products apart have no energy here, so no rise to them is counted.", "°C": [200, 300, 400], "forward": {"rev-vdW-DF2_zero_point_change_to_the_top_eV": -0.06, "rev-vdW-DF2_prefactor_over_the_top_at_300_°C_per_s": "7.9e+12", "log10_rate_constant_per_s": {"rev-vdW-DF2": [12.1, 12.3, 12.4], "r²SCAN+rVV10": [12.1, 12.3, 12.4], "optB88-vdW": [11.9, 12.1, 12.3], "RPBE": [11.6, 11.9, 12.1], "range": [0.5, 0.4, 0.3], "range_without_RPBE": [0.2, 0.2, 0.1]}}, "from_the_gas": {"about": "Of an ideal gas that is trapped at every collision, and then either leaves or takes this step, on 15 sites a nm². It assumes a free way to where the path begins, which may be a ready hole in the layer, so the real chance may be orders of magnitude lower.", "collisions_per_site_and_s_at_10_Pa": [5300.0, 4900.0, 4500.0], "log10_chance_per_collision_if_the_way_in_is_free": {"rev-vdW-DF2": [0.0, 0.0, 0.0], "r²SCAN+rVV10": [0.0, 0.0, 0.0], "optB88-vdW": [0.0, 0.0, 0.0], "RPBE": [0.0, 0.0, 0.0], "range": [0.0, 0.0, 0.0], "range_without_RPBE": [0.0, 0.0, 0.0]}}}, "in_rev-vdW-DF2": {"apart": {"MoH2Cp2*": "Mo to 4 Mo; C to 2 Mo (×3); C to 1 Mo (×2); H to 1 Mo (×2)"}, "along_the_path": {"before": {"eV_against_the_top_on_the_structures_mesh": -0.15, "parting_Mo1–H22_Å": 1.85, "bonded": "Mo to 4 Mo; C to 2 Mo (×4); C to 1 Mo; H to 1 Mo (×2)"}, "top": {"eV_against_the_top_on_the_structures_mesh": 0.0, "parting_Mo1–H22_Å": 2.52, "bonded": "Mo to 4 Mo; C to 1 Mo (×2); C to 2 Mo (×3); H to 2 Mo; H to 1 Mo"}, "after": {"eV_against_the_top_on_the_structures_mesh": -0.11, "parting_Mo1–H22_Å": 3.33, "bonded": "Mo to 4 Mo; C to 1 Mo (×3); C to 2 Mo (×2); H to 3 Mo; H to 1 Mo"}}, "at_the_top": {"bonds_to_the_slab_Å": {"Mo1–Mo(s)": [2.62, 2.73, 2.82, 3.19], "C2–Mo(s)": [2.33], "C4–Mo(s)": [2.18], "C6–Mo(s)": [2.31, 2.5], "C8–Mo(s)": [2.35, 2.52], "C10–Mo(s)": [2.33, 2.67], "H22–Mo(s)": [1.87, 2.02], "H23–Mo(s)": [1.92]}, "own_bonds_Å": {"Mo1–C4": 2.43, "C2–C4": 1.49, "Mo1–H5": 2.08, "C4–C6": 1.49, "C6–C8": 1.5, "C2–C10": 1.47, "C8–C10": 1.48, "Mo1–C12": 2.35, "Mo1–C14": 2.32, "C12–C14": 1.42, "Mo1–C16": 2.32, "C14–C16": 1.44, "Mo1–C18": 2.35, "C16–C18": 1.43, "Mo1–C20": 2.36, "C12–C20": 1.43, "C18–C20": 1.43, "Mo1–H23": 1.82}, "bader_charge_e": -1.33, "bader_charges_e": {"Mo1": 0.77, "C2": -0.23, "C4": -0.33, "C6": -0.26, "C8": -0.25, "C10": -0.23, "C12": -0.12, "C14": -0.14, "C16": -0.13, "C18": -0.1, "C20": -0.17}, "work_function_eV": {"the_layer_alone": 5.25, "with_it": 4.45}, "wavenumbers_cm-1": "318i 56 72 85 104 130 157 162 193 236 269 307 318 326 335 411 471 526 559 570 574 712 717 767 779 793 802 803 812 824 826 839 847 873 899 902 913 926 960 971 982 988 1024 1034 1046 1095 1145 1184 1199 1208 1229 1249 1285 1331 1340 1349 1372 1394 1398 2628 2923 3037 3039 3054 3067 3130 3137 3143 3151", "to_the_nearest_spectators_Å": ["H3–O(l) 2.68", "H13–O(l) 2.84", "C8–O(l) 2.86"], "structure_Å": "Mo1 0.00 0.00 1.92; C2 3.46 -0.85 1.90; H3 3.79 0.08 2.36; C4 2.05 -1.30 2.06; H5 1.52 -0.94 2.99; C6 2.07 -2.78 1.89; H7 1.31 -3.38 2.40; C8 3.49 -3.25 1.89; H9 3.74 -4.12 2.50; C10 4.34 -2.04 1.91; H11 5.29 -2.02 2.46; C12 -0.57 1.97 3.07; H13 -0.24 2.97 2.78; C14 0.10 1.09 3.97; H15 1.04 1.29 4.46; C16 -0.72 -0.08 4.13; H17 -0.51 -0.93 4.77; C18 -1.89 0.09 3.32; H19 -2.71 -0.62 3.22; C20 -1.79 1.35 2.67; H21 -2.61 1.83 2.10; H22 1.90 1.51 1.27; H23 -0.68 -1.67 1.68; Mo(s) -1.22 -1.32 -0.12; Mo(s) -2.02 1.27 -0.19; Mo(s) 1.52 -1.31 -0.06; Mo(s) 0.73 1.40 -0.18; Mo(s) 4.28 -1.19 -0.26; Mo(s) 2.44 -3.82 -0.14; Mo(s) 5.00 -3.70 -0.07; Mo(s) 3.38 1.35 -0.10; O(l) 4.81 2.21 1.10; O(l) -1.58 4.77 1.04; O(l) 1.99 -5.52 1.03"}}, "doubts": ["Some of these results are doubtful; see the notes after them."], "notes_on_the_results": {"doubts": ["MoH2Cp2* has a ring that lies on the surface, and holds its Mo by only one carbon, so it's well on the way to splitting.", "MoH2Cp2* on the clean face has a ring that lies on the slab, and holds its Mo by only one carbon, so it's well on the way to splitting.", "In rev-vdW-DF2 2 of 5 starts of MoH2Cp2* on the clean face didn't stay as they were. The lowest of those became MoH2(cyclo[CCHCHCHCH])(Cp)* + H*, 0.69 eV below the given state, which may be short-lived.", "On PET-MAD 19 of 64 starts of MoH2Cp2* on the clean face broke up, so it may split as it lands. Its state is only the lowest that stayed whole."]}, "run_times": ["a search for a fragment's layers with the learned potential PET-MAD (137 atoms): 3,365 s on 16 vCPUs (AMD EPYC).", "anneals by molecular dynamics, and relaxations with a learned potential, and not DFT (112 atoms): 127 s on one shared H100.", "relaxations with a learned potential, and not DFT (112 atoms): 1 s on one shared H100.", "rev-vdW-DF2 relaxation of a slab in our DFT code, 4 runs (112 atoms): 146 to 372 s each on 16 vCPUs (AMD EPYC, Intel Xeon).", "rev-vdW-DF2 single point on a slab in our DFT code, with a search for lower electronic states, 4 runs (112 to 135 atoms): 223 to 639 s each on 16 vCPUs (AMD EPYC, Intel Xeon).", "a search for a fragment's poses with the learned potential PET-MAD (123 atoms): 732 s on 16 vCPUs (AMD EPYC).", "a search for a step's saddles with the learned potential PET-MAD, 3 runs (123 to 135 atoms): 585 to 2,650 s each on 16 vCPUs (AMD EPYC, Intel Xeon).", "a search for a fragment's poses among spectators with the learned potential PET-MAD (135 atoms): 1,741 s on 16 vCPUs (Intel Xeon).", "rev-vdW-DF2 search for a saddle and its ends in our DFT code, with the learned potential PET-MAD choosing the steps, 2 runs (135 atoms): 1,880 to 2,101 s each on 16 vCPUs (AMD EPYC, Intel Xeon).", "r²SCAN+rVV10 single point on a slab in our DFT code, with a search for lower electronic states, 2 runs (112 to 135 atoms): 428 to 720 s each on 16 vCPUs (Intel Xeon).", "optB88-vdW single point on a slab in our DFT code, with a search for lower electronic states, 2 runs (112 to 135 atoms): 105 to 316 s each on 16 vCPUs (AMD EPYC, Intel Xeon).", "RPBE single point on a slab in our DFT code, with a search for lower electronic states, 2 runs (112 to 135 atoms): 120 to 203 s each on 16 vCPUs (Intel Xeon).", "rev-vdW-DF2 force constants of an adsorbate by finite differences in our DFT code, 4 runs (135 atoms): 992 to 2,249 s each on 16 vCPUs (AMD EPYC)."]}